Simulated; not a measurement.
{"formula": "Li2PdP4O12", "space_group": "P-1", "property": "band gap", "method": {"name": "HSE06, without phonons or spin–orbit coupling, but for the values that name the coupling", "program": "dft", "known_error": "We have no test on such crystals, and in our tests on nine compounds of Pd, Pt or Ir without moments, none an oxide, fluoride or chloride, HSE06 missed the measured gap by 0.3 eV on average, either way."}, "notes": ["If this gap lies between the filled and the empty d levels of Pd, excitations within that shell can absorb light far below it.", "Coordinates of k are in the reciprocal axes of the conventional cell."], "values": {"band_gap_eV": 4.09, "gap_type": "indirect, but nearly direct", "valence_top_at": "zone-boundary point k = (0, 0, 0.5)", "conduction_bottom_at": "zone-boundary point k = (0.5, 0, −0.5)", "least_direct_gap_eV": 4.12, "least_direct_gap_at": "zone-boundary point k = (0, 0, 0.5)", "band_gap_with_spin_orbit_eV": 4.03}, "structure": {"cell": {"a": 5.218, "b": 6.974, "c": 7.1, "alpha": 108.27, "beta": 94.09, "gamma": 106.17}, "sites": [["Li", "2i", 0.354, 0.2823, 0.4336], ["Pd", "1a", 0, 0, 0], ["P", "2i", 0.132, 0.5722, 0.7723], ["P", "2i", 0.3246, 0.7873, 0.2082], ["O", "2i", 0.0468, 0.6649, 0.2606], ["O", "2i", 0.0532, 0.2912, 0.2029], ["O", "2i", 0.2891, 0.9936, 0.1992], ["O", "2i", 0.2982, 0.5612, 0.6122], ["O", "2i", 0.3242, 0.6403, 0.9836], ["O", "2i", 0.4361, 0.1932, 0.6575]], "relaxed_in": "r²SCAN", "starting_structure": "a guess, made by putting other elements into another crystal's structure, and relaxing or resizing it with learned potentials"}, "ground_state": {"method": "r²SCAN", "program": "dft", "energy_above_hull_meV_per_atom": 0, "band_gap_eV": 2.31, "magnetic_order": "none"}, "notes_on_the_results": {"notes": ["The gap with spin–orbit coupling is HSE06's, less the 0.06 eV that the coupling takes from the gap in r²SCAN on this structure."]}, "run_times": {"this_property": ["HSE06 single point with band energies (19 atoms, 45 k-points, bands at 8 k-points): 36 s on 16 vCPUs (Intel Xeon).", "r²SCAN+SOC single point with band energies (19 atoms, 45 k-points, with a search for the band edges over many further k-points): 10 s on 16 vCPUs (AMD EPYC).", "Together these used 12 vCPU-minutes.", "Of these, the runs added for a study of the band edges with spin–orbit coupling (methods run: r²SCAN+SOC) used 2.7 vCPU-minutes.", "A calculation may also rest on runs that weren't added for it."]}}